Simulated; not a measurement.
{"formula": "Ir(SO4)2", "space_group": "C2/m", "property": "magnetic ground state among collinear orders", "method": {"name": "r²SCAN+rVV10", "program": "The DFT code, and the DFT code for spin–orbit coupling, in r²SCAN's locally collinear form", "known_error": "On insulators without a U in our tests, it told rightly whether a magnet has a net moment or is an antiferromagnet in 124 of 135, missed measured ordered moments by 0.4 μB on average, and gave an order to 9 of 22 that really have none. Its competing phases and elements may have used one too. Put on one zero, their energies agreed within 0.13 meV per atom in nine of ten, but about one magnetic run in fifty ended in another state."}, "notes": ["The moments are spins alone, and a site's is that within a sphere whose radius is about 0.4 of its atom's shortest bond. That holds only a third to three quarters of a 4d or 5d ion's spin.", "A label such as O1 counts that element's sites, in the structure's order.", "The values with spin–orbit coupling rest on a further run, with no atom moved and the spins started along c. All the others leave it out.", "The ground state's two gaps alone don't show whether spin–orbit coupling has inverted the bands.", "Without a U, the gap in r²SCAN+rVV10 of a compound with moments on an open d shell can be several times too narrow.", "The magnetic orders were compared without spin–orbit coupling, which is strong on Ir, and can change which is lowest."], "caution": "Some of these results are doubtful; see the notes after them.", "values": {"magnetic_order": "antiferromagnetic", "kind_of_order_is_decided_in_this_method": true, "net_moment_μB_per_formula_unit": 0.0, "site_moments_μB": {"Ir": [0.44, -0.44], "O1": [0.04, -0.04]}, "with_spin_orbit": {"sizes_of_spin_moments_μB": {"Ir": 0.3}}, "without_it_on_the_same_k_points": {"sizes_of_spin_moments_μB": {"Ir": 0.45}}, "list_of_orders": [{"order": "spins opposed in all of the Ir–Ir pairs at 4.60 Å and none at 5.75 Å", "energy_meV_per_magnetic_atom": -2.1}, {"order": "the ground state's order (spins opposed in all of the Ir–Ir pairs at 4.60 Å and all at 5.75 Å)", "energy_meV_per_magnetic_atom": -1.8}, {"order": "spins opposed in all of the Ir–Ir pairs at 4.60 Å and half at 5.75 Å", "energy_meV_per_magnetic_atom": -1.0}, {"order": "spins opposed in none of the Ir–Ir pairs at 4.60 Å and half at 5.75 Å", "energy_meV_per_magnetic_atom": -0.8}, {"order": "parallel spins", "energy_meV_per_magnetic_atom": 0}]}, "structure": {"cell": {"a": 9.508, "b": 6.606, "c": 4.564, "beta": 100.96}, "sites": [["Ir", "2a", 0, 0, 0], ["S", "4i", 0.1981, 0, 0.6572], ["O", "4i", 0.1717, 0, 0.3186], ["O", "4i", 0.3482, 0, 0.76], ["O", "8j", 0.1161, 0.175, 0.7658]], "relaxed_in": "r²SCAN+rVV10", "starting_structure": "a calculated one from the Alexandria database"}, "ground_state": {"method": "r²SCAN+rVV10", "program": "The DFT code, and the DFT code for spin–orbit coupling, in r²SCAN's locally collinear form", "energy_above_hull_meV_per_atom": 20}, "notes_on_the_results": {"notes": ["By their coarse meshes of k-points, the list's energies can be several meV off.", "Spins are opposed in all of the Ir–Ir pairs at 4.56 Å and in all at 5.79 Å.", "This is the lowest state found from 11 collinear starts. The list's distances and energies, per Ir, are from rougher runs with fewer k-points, on the structure relaxed from parallel spins. With the two compared states relaxed and with the full k-points, this state lies 13.9 meV per Ir below parallel spins. The order that is lowest in the list has no final run to set against this one, so the pattern of the opposed spins is in doubt. The list leaves out further states, from +1.6 up.", "The two runs' gaps are 0.49 eV with the coupling and 0.25 eV without it. The gap with the coupling is given as it stands, so its difference from the ground state's own gap includes the change of PAW data. The spins' common axis was held where it started, and another may be lower in energy.", "With spin–orbit coupling, Ir's spin density can point many ways within each atom, and r²SCAN has no unique form for that. The run with it takes the locally collinear form, which follows the spin's direction at each point. The gap and Ir's spin can depend strongly on that choice, and on the code. The projected form, which is the DFT code's default and takes only the spin along one axis, tends to give narrower gaps, and the multicollinear form wider ones. None is known to be the most accurate.", "The integral of the spin density's size, whatever its direction, is 1.01 μB per formula unit with the coupling and 0.96 without it."]}}